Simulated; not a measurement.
{"formula": "CsPu2F7", "space_group": "Cmmm", "property": "magnetic ordering temperature, exchange couplings and magnons", "method": {"name": "r²SCAN+U (U = 1 eV on Pu) fit to collinear orders' energies, with a classical Monte Carlo", "program": "The DFT code and UppASD 6.0.2", "known_error": "Our tests had too few crystals with such spins to give its error."}, "notes": ["The couplings are from the energies of collinear orders, with the relaxed crystal held. 16 runs were made, in cells of up to 20 atoms. The k-meshes have 24 to 54 points.", "The Curie–Weiss temperature is much rougher than an ordering temperature, and can have the wrong sign where couplings compete.", "With the same couplings, quantum spins S would have mean-field and Curie–Weiss temperatures (S + 1)/S times as large as these classical ones.", "With a U the couplings and magnons may still be too strong. Classical spins order too low, which can hide that in the temperature.", "The remaining notes are on the crystal's structure and ground state.", "With spin–orbit coupling a gap in r²SCAN+U is usually too narrow, so it needn't be nearer the real one than the gap without.", "r²SCAN+U can choose the wrong magnetic order, or give one to a crystal that really has none."], "caution": "The crystal's structure or ground state is in some doubt; see the notes after the results.", "values": {"neel_temperature_K": null}, "structure": {"cell": {"a": 7.357, "b": 12.15, "c": 4.58}, "sites": [["Cs", "2a", 0, 0, 0], ["Pu", "4j", 0, 0.3095, 0.5], ["F", "2c", 0.5, 0, 0.5], ["F", "4i", 0, 0.2987, 0], ["F", "8q", 0.1867, 0.1484, 0.5]], "relaxed_in": "r²SCAN+U (U = 1 eV on Pu)", "starting_structure": "a calculated one from the Alexandria database"}, "ground_state": {"method": "r²SCAN+U", "program": "dft", "energy_above_hull_meV_per_atom": 51, "magnetic_order": "antiferromagnetic"}, "notes_on_the_results": {"notes": ["Because of the f moments of Pu, none of the figures below is given as a value.", "They are fitted to E = −Σ J e·e over pairs of unit vectors, so a positive J favours parallel spins. There are 7 couplings, out to 7.4 Å, which take in those of longer bonds. Of the couplings, 1 is too small to tell from none, and taken as none. The fit misses the energies by 0.00 meV per spin, where those energies span 3.6 meV per spin. The spins are Pu 5.0 μB, by the orders' net moments. Spin–orbit coupling is left out, and the functional describes the f moments of Pu badly, so what follows may be far from the truth.", "The chief couplings in meV, each with the first atom's number of such neighbours and how their spins lie: Pu–Pu −0.85 (2 at 3.95 Å, opposed), −0.83 (2 at 4.58 Å, opposed), +0.23 (1 at 4.63 Å, parallel), 0.00 (4 at 6.05 Å, parallel), 0.00 (2 at 6.51 Å, opposed), 0.00 (4 at 7.10 Å, opposed).", "All of one atom's couplings add up to: Pu +3.56 meV. In such a sum each counts as positive where it favours this order. In the model, parallel spins lie 3.3 meV per spin above this order, with the structure held.", "In the model this order is stable against every small turn, so no spiral, canting or other order lies lower.", "In a classical Monte Carlo (UppASD) it orders at 8.4 K, against 14 K in mean field. The Curie–Weiss temperature is −12 K for these classical spins.", "Magnons, by UppASD's linear spin-wave theory without anisotropy: their band is 1.5 meV wide, and long waves travel at 0.65 km/s in the fastest direction and 0.28 in the slowest.", "The remaining notes are on the crystal's structure and ground state.", "The ground state's moments on plutonium are the spins alone, without the orbital moments that spin–orbit coupling brings. The real moments on plutonium, and their order, may be quite different, or they may vanish."]}, "run_times": {"this_property": ["r²SCAN+U single point, 16 runs (spin-polarised): from 29 s (10 atoms, 54 k-points) to 93 s (20 atoms, 24 k-points) on 4 vCPUs (Intel Xeon), summing to 14 min.", "UppASD, classical Heisenberg Monte Carlo temperature scan with the model's ground state and spin waves (4 spins and 30 couplings per cell, supercells of some thousands of spins): 16 s on 16 vCPUs (AMD EPYC).", "Together these used 62 vCPU-minutes."]}}